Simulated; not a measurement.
{"formula": "Sr2Pd3AgSn4", "space_group": "P-4m2", "property": "electric field gradients and quadrupole couplings", "method": {"name": "r²SCAN", "program": "our DFT code", "known_error": "In our tests on 74 crystals, 83 quadrupole couplings of various elements lay typically 10% from the measured ones, and within 25% four times in five, though small ones can be far off."}, "notes": ["The gradients are for atoms at rest. Vzz is the tensor's principal value of largest size. A coupling is the size of eQVzz/h, for the isotope's tabulated quadrupole moment Q (Stone, IAEA, INDC(NDS)-0833, 2021). A site's number counts its element's sites in the structure's order.", "Spin–orbit coupling is left out, which can move the gradients at and beside Sn. In our tests it moved some heavy elements' by next to nothing, and Bi's in Bi₂Se₃ by over half."], "caution": "Some of these results are doubtful; see the notes after them.", "values": {"sites": {"Sr": {"Vzz_1e21_V_per_m2": 1.61, "asymmetry": 0.37, "isotope": "87Sr", "quadrupole_coupling_size_MHz": 11.9, "highest_NQR_line_MHz": 1.96}, "Pd1": {"Vzz_1e21_V_per_m2": 1.9, "asymmetry": 0.0, "Vzz_axis": "along c", "isotope": "105Pd", "quadrupole_coupling_size_MHz": 30.3, "highest_NQR_line_MHz": 9.1}, "Pd2": {"Vzz_1e21_V_per_m2": -1.0, "asymmetry": 0.33, "Vzz_axis": "along c (towards a neighbouring Sn)", "isotope": "105Pd", "quadrupole_coupling_size_MHz": 16.0, "highest_NQR_line_MHz": 4.7}, "Ag": {"Vzz_1e21_V_per_m2": 2.05, "asymmetry": 0.0}, "Sn1": {"Vzz_1e21_V_per_m2": -11.6, "asymmetry": 0.0}, "Sn2": {"Vzz_1e21_V_per_m2": -12.4, "asymmetry": 0.0}, "Sn3": {"Vzz_1e21_V_per_m2": 1.66, "asymmetry": 0.25}}}, "structure": {"cell": {"a": 4.655, "c": 10.935}, "sites": [["Sr", "2g", 0, 0.5, 0.2471], ["Pd", "1a", 0, 0, 0], ["Pd", "2g", 0, 0.5, 0.6266], ["Ag", "1b", 0.5, 0.5, 0], ["Sn", "1c", 0.5, 0.5, 0.5], ["Sn", "1d", 0, 0, 0.5], ["Sn", "2g", 0, 0.5, 0.8703]], "relaxed_in": "r²SCAN", "starting_structure": "a calculated one from the Alexandria database"}, "ground_state": {"method": "r²SCAN", "program": "our DFT code", "energy_above_hull_meV_per_atom": 12, "magnetic_order": "none"}, "notes_on_the_results": {"notes": ["At Pd1, a coarser mesh of k-points changes the gradient by 6%.", "At Pd2, a coarser mesh of k-points changes the gradient by 18%.", "By Löwdin's projections, Pd1's d orbitals hold 9.38 electrons, and dxy + dx²−y² − (dxz + dyz)/2 − dz² is 0.00, with z along the axis of Vzz; Pd2's d orbitals hold 9.35 electrons, and dxy + dx²−y² − (dxz + dyz)/2 − dz² is −0.04, with z along the axis of Vzz. These counts move charge from anions to cations, so they compare only between sites with like neighbours, and to about 0.03 electron. A positive imbalance makes Vzz more positive, but uneven p orbitals, which aren't counted, often outweigh it.", "The gradient at Pd1 and Pd2 is what is left of large parts that cancel. In our repeats of gradients over 0.3 × 10²¹ V/m² that passed our other checks, our DFT code's and VASP's sizes differed by over a quarter at 3 of 36 sites of Pd and 12 of 55 of Pt.", "At Sr, Ag, Sn1, Sn2 and Sn3, a coarser mesh of k-points may change the gradient by up to a quarter, or by 0.04 × 10²¹ V/m² where it is small."]}, "run_times": {"this_property": ["Our DFT code, r²SCAN single point with electric field gradients (10 atoms, 1,620 k-points): 29 s on 16 vCPUs (AMD EPYC).", "Our DFT code, r²SCAN single point with electric field gradients (10 atoms, 768 k-points): 52 s on 4 vCPUs (AMD EPYC).", "Our DFT code, r²SCAN single point (10 atoms, 384 k-points): 50 s on 4 vCPUs (AMD EPYC).", "Together these used 15 vCPU-minutes."]}}